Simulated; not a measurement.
{"formula": "TiTaMn4", "space_group": "F-43m", "property": "magnetic ordering temperature, exchange couplings and magnons", "method": {"name": "r²SCAN linear response, with a classical Monte Carlo", "program": "The DFT code and UppASD 6.0.2"}, "notes": ["The spins are turned slightly, with all the electrons free to relax, and the energy is mapped on E = −Σ J e·e over pairs of unit vectors, so a positive J favours parallel spins.", "The model leaves out anisotropy, which can hold a collinear order against a small gain.", "The Curie–Weiss temperature is much rougher than an ordering temperature, and can have the wrong sign where couplings compete.", "A coupling's neighbours are the number of such pairs that an atom of its first site has, on average.", "The values leave out spin–orbit coupling.", "The remaining notes are on the crystal's structure and ground state.", "r²SCAN can give a metal moments that are too large, or that the real one lacks, and can choose the wrong order."], "caution": "Some of these results are doubtful; see the notes after them.", "values": {"neel_temperature_K": null, "mean_field_temperature_K": null, "curie_weiss_temperature_K": -281, "model_keeps_the_order": false, "magnon_bandwidth_meV": null, "mean_spins_with_what_they_induce_μB": {"Mn": 1.51}, "chief_couplings": [{"pair": "Mn–Mn", "distance_Å": 2.43, "neighbours": 3, "spins": "67% opposed", "J_meV": -32.2}, {"pair": "Mn–Mn", "distance_Å": 2.43, "neighbours": 1, "spins": "parallel", "J_meV": -19.8}, {"pair": "Mn–Mn", "distance_Å": 2.43, "neighbours": 2, "spins": "parallel", "J_meV": -11.0}, {"pair": "Mn–Mn", "distance_Å": 4.21, "neighbours": 4, "spins": "opposed", "J_meV": -8.9}, {"pair": "Mn–Mn", "distance_Å": 4.21, "neighbours": 8, "spins": "half opposed", "J_meV": 1.8}, {"pair": "Mn–Mn", "distance_Å": 4.87, "neighbours": 2, "spins": "parallel", "J_meV": 18.0}, {"pair": "Mn–Mn", "distance_Å": 4.87, "neighbours": 6, "spins": "67% opposed", "J_meV": -7.2}, {"pair": "Mn–Mn", "distance_Å": 4.87, "neighbours": 4, "spins": "opposed", "J_meV": 4.6}, {"pair": "Mn–Mn", "distance_Å": 5.44, "neighbours": 12, "spins": "33% opposed", "J_meV": {"from": -1.1, "to": 5.7}}, {"pair": "Mn–Mn", "distance_Å": 6.44, "neighbours": 8, "spins": "opposed", "J_meV": 3.6}, {"pair": "Mn–Mn", "distance_Å": 6.44, "neighbours": 4, "spins": "parallel", "J_meV": 2.1}, {"pair": "Mn–Mn", "distance_Å": 6.44, "neighbours": 12, "spins": "67% opposed", "J_meV": 0.6}, {"pair": "Mn–Mn", "distance_Å": 7.3, "neighbours": 18, "spins": "33% opposed", "J_meV": {"from": -5.8, "to": 1.1}}]}, "structure": {"cell": {"a": 6.881}, "sites": [["Ti", "4a", 0, 0, 0], ["Ta", "4c", 0.25, 0.25, 0.25], ["Mn", "16e", 0.6254, 0.6254, 0.6254]], "relaxed_in": "r²SCAN", "starting_structure": "a calculated one from the Alexandria database"}, "ground_state": {"method": "r²SCAN", "program": "dft", "energy_above_hull_meV_per_atom": null, "magnetic_order": "antiferromagnetic"}, "notes_on_the_results": {"notes": ["In this calculation it is a metal. The moment on Ti (0.41 μB) counts as induced, and not as a spin. Induced moments are by Hirshfeld's partitioning.", "All of one atom's couplings add up to: Mn +67.1 meV. In such a sum each counts as positive where it favours this order. The model fades them out between 12 and 24 Å, and each sum is of the faded ones, though the chief couplings are given whole. Couplings that aren't listed change these sums markedly. Pairs that the crystal's symmetry relates have different couplings in this order, which no Heisenberg model on a rigid lattice would give. One cause may be that the order strains the cell, so that the pairs' lengths differ from those listed by up to 0.10 Å. The couplings are therefore averaged, and then add up to: Mn −20.4 meV. In the model, parallel spins lie 26 meV per spin above this order, with the structure held.", "Cooled in UppASD, the model ends in another collinear order, 58 meV per spin below this order. In that state the Mn–Mn pairs at 2.43 Å that are parallel in this order have a mean cosine of −0.25, and the Mn–Mn pairs at 4.87 Å that are opposed in this order have a mean cosine of 0.00. That is for the averaged couplings. With those that were calculated, a small turn lowers this order's energy markedly, so a canted state or another order may lie lower.", "In a classical Monte Carlo (UppASD) the cooled state orders at 152 K, against 374 K in mean field. Since that state isn't the collinear order that was calculated, neither of its temperatures is given as a value. Couplings from small turns may not hold so far from the calculated order, so they suggest only that turning some spins would lower it.", "The response is on a k-mesh of 500 points, with a smearing of 0.1 eV.", "A metal's distant couplings converge slowly. In our test on 142 metals of up to 16 atoms, by the force theorem, a k-mesh 1.5 times as fine, with the couplings faded out by 36 Å, changed the mean-field temperature by a median 1%. It changed those stiffnesses and magnon speeds that we would give as values by a median 3%, and one in ten by over 14%, and it reversed the order's stability against small turns in 9 of the metals.", "The remaining notes are on the crystal's structure and ground state.", "The energy above the hull isn't given, since it didn't pass our checks.", "In its magnetic order, a distortion strains the crystal by up to 1.0% and shifts atoms by up to 0.03 Å, which is averaged out in the structure that is given."]}, "run_times": {"this_property": ["r²SCAN single point (12 atoms, 96 k-points, spin-polarised, light settings): 15 s on 4 vCPUs (AMD EPYC).", "r²SCAN single point with exchange couplings (12 atoms, 500 k-points, spin-polarised): 34 min on 60 vCPUs (Intel Xeon).", "UppASD, classical Heisenberg Monte Carlo temperature scan with the model's ground state (8 spins and 11,248 couplings per cell, supercells of some thousands of spins): 15 min on 4 vCPUs (AMD EPYC).", "Together these used 35 vCPU-hours."]}}